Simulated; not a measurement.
{"formula": "Fr2NaFeF6", "space_group": "Fm-3m", "property": "effective masses", "method": {"name": "r²SCAN+U without spin–orbit coupling or phonons, as the bare bands' conductivity masses, averaged over each edge's carriers at 300 K", "program": "The DFT code and BoltzTraP2 26.3.1"}, "notes": ["The distance to the next band is the least at one k-point, among the states within 0.1 eV of the edge.", "The masses are averaged over magnetic domains.", "Spin–orbit coupling on its heavy atoms can change the masses markedly.", "The moments are held in their order, which a real crystal may have lost at 300 K. Another order, even of nearly the same energy, can halve or double a heavy mass.", "Values are capped at 50 mₑ. A heavier mass is only rough, and the interpolation's noise can make it far too light.", "These masses can depend strongly on the U, and with the same U two codes differed by a quarter in one of our tests. Real carriers in such a crystal may hop as small polarons, which are left out.", "The remaining notes are on the crystal's structure and ground state.", "Nearly all the compounds of Fr from which the hull is built are copies of like elements' compounds, so a missing competing phase is likelier than usual.", "In our tests on five chlorides and bromides, the gap in r²SCAN with a U was up to 1.5 eV too narrow. We have tested no fluoride, whose gap may be several eV too narrow.", "r²SCAN+U can choose the wrong magnetic order, or give one to a crystal that really has none."], "caution": "Some of these results are doubtful; see the notes after them.", "structure": {"cell": {"a": 8.871}, "sites": [["Fr", "8c", 0.25, 0.25, 0.25], ["Na", "4a", 0, 0, 0], ["Fe", "4b", 0.5, 0.5, 0.5], ["F", "24e", 0.2783, 0, 0]], "relaxed_in": "r²SCAN+U (U = 2.5 eV on Fe)", "starting_structure": "a guess, made by putting other elements into another crystal's structure, with its cell estimated from like compounds, by learned potentials and a fit to DFT's volumes"}, "values": {"electron_mass_mₑ": "over 50", "electron_density_of_states_mass_mₑ": 42, "effective_density_of_conduction_states_at_300_K_per_cm3": 6.8e+21, "distance_to_the_next_conduction_band_of_its_spin_eV": 0.0, "hole_mass_mₑ": 13, "hole_density_of_states_mass_mₑ": 11, "effective_density_of_valence_states_at_300_K_per_cm3": 9.3e+20, "distance_to_the_next_valence_band_of_its_spin_eV": 0.0}, "ground_state": {"method": "r²SCAN+U", "program": "dft", "energy_above_hull_meV_per_atom": 14, "magnetic_order": "antiferromagnetic", "kind_of_order_is_decided_in_this_method": false}, "notes_on_the_results": {"notes": ["Electrons: 230 mₑ in all directions. Their density-of-states mass, with all bands and valleys, is 41.7 mₑ. At the edge's own wavevector, the next band of its spin lies 0.03 eV higher. Among the states within 0.1 eV of the edge, that vertical distance falls to zero.", "The magnetic cell is twice as large as the crystal's primitive cell. That folds the bands, so the next band can be the same one, brought from another wavevector.", "A check of the slopes at some points suggests that the interpolation makes the electrons about 12% too heavy.", "The remaining notes are on the crystal's structure and ground state.", "The crystal lies 14 meV per atom above another structure of this formula, one built by analogy with a form of Cs₂NaFeF₆, in space group R-3m.", "The magnetic order is undecided, since the lowest states are too close to rank with confidence."], "on_the_method": {"known_error": "We have no test on magnets or on bands as narrow as its electrons' and holes', whose masses depend strongly on the functional and the U, and whose real carriers often hop as small polarons."}}, "run_times": {"this_property": ["r²SCAN+U single point with band energies, 5 runs (20 atoms, 108 k-points, spin-polarised): from 25 s (bands at 1 k-point) to 3.5 min (bands at 320 k-points) on 16 vCPUs, summing to 7.5 min.", "BoltzTraP2, band interpolation and Boltzmann transport (20 atoms, 10 bands, 101 irreducible k-points): 6 s on 4 vCPUs (AMD EPYC).", "Together these used 2.0 vCPU-hours."]}}